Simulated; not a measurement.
{"formula": "Ca3(BO3)2", "space_group": "R-3c", "property": "band gap's change with temperature", "method": {"name": "the non-adiabatic theory of Allen, Heine and Cardona, with r²SCAN's electrons and harmonic phonons from displaced atoms in a supercell, and a learned potential's thermal expansion", "program": "VASP 6.6.1, with our DFT code for the Born charges, the electronic permittivity and the expansion's effect on the gap; UPET 0.3.1 for the learned potentials; phonopy 4.13.0 to test the phonons; and our own scripts for the force constants, the longest polar waves, Fröhlich's estimate and the expansion", "known_error": "In our tests on tetrahedral group IV, III–V and II–VI semiconductors, 12 slopes near 300 K were typically 12% off measurement, mostly too gentle, and 15 zero-point shifts 40% off (most against the values in Miglio et al., arXiv:2011.12765), mostly too large in size, but other crystals may err far more: in LiH the method missed nearly all of the gap's measured fall from 0 to 300 K."}, "notes": ["Each shift, and each change of the cell, is from the static crystal, whose atoms are at rest. A band edge's shift is positive upward in energy. The edges' wave vectors are the ground state's, and a real or warm crystal may order its valleys otherwise. Excitons, spin–orbit coupling and the phonons' anharmonicity are left out.", "The thermal expansion is by the quasi-harmonic approximation to first order, in the learned potential PET-OMAD, on a structure that the potential relaxed and DFT didn't. Its strains are put on the cell that is given, and DFT gives their effect on the gap.", "Such potentials' expansions are typically 10 to 20% off measurement, and sometimes far more, and they often err on which axis expands more.", "The phonons were calculated in one supercell, of 44 atoms and with one wave vector for its electrons, and interpolated to a mesh of 14×14×14, with a correction for longer polar waves.", "A broadening of the levels by 20 meV leaves the polar phonons' part of the slope unsure by about 20%, and usually too steep.", "Fröhlich's binding, αħω, is what the field of the polar phonons alone would give a carrier at its band edge, and is only for comparison. Its mass is the square of the mean of √m over directions and over the edge's bands, a polar phonon's energy from the edge.", "A band edge's k is in the reciprocal vectors of the cell that is given.", "The gap at 300 K is the ground state's gap plus the shift, so it has that gap's error.", "The remaining notes are on the crystal's structure and ground state.", "The gap in r²SCAN is typically 20 to 30% too narrow, by our tests."], "caution": "The crystal's structure or ground state is in some doubt; see the notes after the results.", "structure": {"cell": {"a": 8.624, "c": 11.773}, "sites": [["Ca", "18e", 0.3586, 0, 0.25], ["B", "12c", 0, 0, 0.1174], ["O", "36f", 0.0129, 0.1663, 0.385]], "relaxed_in": "r²SCAN", "starting_structure": "a measured one from the Crystallography Open Database"}, "values": {"slope_at_300_K_meV_per_K": -1.26, "zero_point_shift_meV": -701, "shift_at_300_K_meV": -912, "change_from_0_to_300_K_meV": -211, "band_gap_at_300_K_in_r²SCAN_eV": 4.76, "by_vibrations_at_a_fixed_lattice": {"slope_at_300_K_meV_per_K": -0.93, "zero_point_shift_meV": -638, "shift_at_300_K_meV": -784}, "by_thermal_expansion": {"slope_at_300_K_meV_per_K": -0.33, "zero_point_shift_meV": -62, "shift_at_300_K_meV": -127}, "valence_edge_at_a_fixed_lattice": {"at": "a point near k = (0, 0, 0.75)", "slope_at_300_K_meV_per_K": 0.48, "zero_point_shift_meV": 355, "shift_at_300_K_meV": 431}, "conduction_edge_at_a_fixed_lattice": {"at": "Γ", "slope_at_300_K_meV_per_K": -0.45, "zero_point_shift_meV": -283, "shift_at_300_K_meV": -354}, "frohlich_coupling": {"hole": 5.4, "electron": 2.6}, "frohlich_binding_meV": {"hole": 324, "electron": 164}, "frohlich_mass_m_e": {"hole": 2.1, "electron": 0.54}, "mean_electronic_permittivity": 3.0, "mean_static_permittivity": 10.2, "mean_polar_phonon_meV": 62, "mean_phonon_meV": 59, "rms_displacement_along_one_axis_pm": {"B": {"0 K": 5.4, "300 K": 8.2}, "O": {"0 K": 6.0, "300 K": 9.7}, "Ca": {"0 K": 4.8, "300 K": 8.7}}, "volume_change_in_a_learned_potential_percent": {"0 K": 1.09, "300 K": 2.11}, "axes_change_at_300_K_in_a_learned_potential_percent": {"a": 0.45, "c": 1.19}}, "ground_state": {"method": "r²SCAN", "program": "our DFT code", "energy_above_hull_meV_per_atom": 0, "band_gap_eV": 5.67, "magnetic_order": "none"}, "notes_on_the_results": {"notes": ["A second learned potential, PET-MAD, gives its own expansion, likewise of a structure that it relaxed, which moves the gap by −63 meV at 0 K and −127 meV at 300 K, with a slope of −0.320 meV/K.", "Halving that mesh moves the shifts at 0 and 300 K by 16 and 14 meV, and the slope by 0.01 meV/K.", "In VASP's runs for the vibrations, the gap between the wave vectors of the ground state's edges is 5.66 eV before any shift.", "The remaining notes are on the crystal's structure and ground state.", "Learned potentials relaxed some other structures of this formula and put them higher, and DFT didn't calculate them, so one may still be lower."]}, "run_times": {"this_property": ["Our DFT code, r²SCAN single point (22 atoms, 50 k-points): 4 s on 4 vCPUs (AMD EPYC 9R45).", "Our DFT code, r²SCAN DFPT permittivity and Born charges with their ground state (22 atoms, 50 k-points, further k-points of its own for the field's response): 7 s on 16 vCPUs (AMD EPYC).", "The learned potential PET-OMAD, relaxation, and quasi-harmonic phonons in supercells (22-atom unit cell): 4.7 min on 4 vCPUs (AMD EPYC).", "Our DFT code, r²SCAN single point, 7 runs (22 atoms, 175 k-points): 14 to 15 s each on 4 vCPUs (AMD EPYC), summing to 1.7 min.", "Our DFT code, r²SCAN single point with band energies, 7 runs (22 atoms, 50 k-points): from 14 s to 16 s (both of those: bands at 26 k-points) on 4 vCPUs (AMD EPYC), summing to 1.8 min.", "The learned potential PET-MAD, relaxation, and quasi-harmonic phonons in supercells (22-atom unit cell): 7.0 min on 4 vCPUs (AMD EPYC)."]}}